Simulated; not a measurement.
{"formula": "DyCo2Si2", "space_group": "I4/mmm", "property": "shifts of the vibrations at Γ with pressure", "method": {"name": "harmonic modes at Γ, from force constants by perturbation theory in r²SCAN, in cells with 2% less and more volume, with the shape and atoms relaxed", "program": "Our DFT code, with our own scripts for the modes and their slopes", "known_error": "In our only test on a metal, Sb, the slope was nearly twice the measured one, while in 14 insulators without moments, half of 62 measured slopes, all under 10 cm⁻¹ per GPa, were met within 0.4."}, "notes": ["A Grüneisen parameter is −d ln ν/d ln V, and a slope is that times the frequency over the bulk modulus, both at zero pressure and 0 K.", "In our tests, two codes' Grüneisen parameters differed by up to 0.15 for lines above 170 cm⁻¹, and mostly by up to 0.4 for those from 90 to 150, and none under 90 was compared. For a line near 90 cm⁻¹ that pressure softens fast, they were −5.9 and −4.4.", "In our tests on 20 non-magnetic metals in r²SCAN, 1.5 times the k-points along each axis changed the highest line's Grüneisen parameter by 3% or less in 18, and by 10 and 14% in the other two.", "The k-points can move a metal's low modes far: in our tests a denser mesh raised one by half in one metal, and made a large imaginary one real in another.", "Our tests of these vibrations against measurement had no crystal with a partly filled 4f shell in the core.", "The remaining notes are on the crystal's structure and ground state.", "Dy is calculated as trivalent, with its 4f electrons held in the core, so their moment and levels are left out. Its PAW file is pslibrary's, regenerated with an added f projector that was set by agreement with VASP."], "caution": "Some of these results are doubtful; see the notes after them.", "values": {"highest_mode_slope_cm-1_per_GPa": 5.6, "highest_mode_gruneisen_parameter": 2.16, "least_gruneisen_parameter_of_modes_from_50_cm-1": 1.12, "modes": [{"frequency_cm-1": 148, "symmetry": "A2u", "allowed_in": "infrared", "gruneisen_parameter": 2.1, "slope_cm-1_per_GPa": 2.0, "kinetic_energy_and_motion": "Dy 52%, Co 36%"}, {"frequency_cm-1": 149, "symmetry": "Eu", "allowed_in": "infrared", "gruneisen_parameter": 2.0, "slope_cm-1_per_GPa": 1.9, "kinetic_energy_and_motion": "Dy 51%, Co 42%"}, {"frequency_cm-1": 238, "symmetry": "B1g", "allowed_in": "Raman", "gruneisen_parameter": 1.4, "slope_cm-1_per_GPa": 2.1, "kinetic_energy_and_motion": "Co 100%"}, {"frequency_cm-1": 243, "symmetry": "Eg", "allowed_in": "Raman", "gruneisen_parameter": 1.12, "slope_cm-1_per_GPa": 1.7, "kinetic_energy_and_motion": "Co 71%, Si 29%"}, {"frequency_cm-1": 367, "symmetry": "A2u", "allowed_in": "infrared", "gruneisen_parameter": 1.25, "slope_cm-1_per_GPa": 2.9, "kinetic_energy_and_motion": "Si 71%, Co 29%; stretches Co–Si"}, {"frequency_cm-1": 393, "symmetry": "Eu", "allowed_in": "infrared", "gruneisen_parameter": 1.41, "slope_cm-1_per_GPa": 3.5, "kinetic_energy_and_motion": "Si 76%, Co 23%; stretches Co–Si"}, {"frequency_cm-1": 404, "symmetry": "Eg", "allowed_in": "Raman", "gruneisen_parameter": 1.43, "slope_cm-1_per_GPa": 3.6, "kinetic_energy_and_motion": "Si 71%, Co 29%; stretches Co–Si"}, {"frequency_cm-1": 414, "symmetry": "A1g", "allowed_in": "Raman", "gruneisen_parameter": 2.16, "slope_cm-1_per_GPa": 5.6, "kinetic_energy_and_motion": "Si 100%"}], "bulk_modulus_GPa": 159, "percent_change_of_axes_for_1_percent_of_volume": {"a": 0.31, "c": 0.38}}, "structure": {"cell": {"a": 3.846, "c": 9.709}, "sites": [["Dy", "2a", 0, 0, 0], ["Co", "4d", 0, 0.5, 0.25], ["Si", "4e", 0, 0, 0.3707]], "relaxed_in": "r²SCAN", "starting_structure": "a measured one from the Crystallography Open Database"}, "ground_state": {"method": "r²SCAN", "program": "our DFT code", "energy_above_hull_meV_per_atom": 0, "magnetic_order_without_4f_moments": "none"}, "notes_on_the_results": {"notes": ["If it's really a metal, free electrons largely hide the infrared lines.", "A separate calculation of its harmonic spectrum, by frozen waves, found no imaginary mode at its own wavevectors."]}, "run_times": {"this_property": ["Our DFT code, r²SCAN relaxation in a fixed cell, 5 runs (5 atoms, 1,200 k-points): from 26 s (2 steps) to 47 s (3 steps) on 4 vCPUs (Intel Xeon), summing to 3.1 min.", "Our DFT code, r²SCAN DFPT Γ-point phonons with their ground state, 3 runs (5 atoms, 1,200 k-points): 2.9 to 4.0 min each on 16 vCPUs (Intel Xeon), summing to 10 min.", "Together these used 3.0 vCPU-hours."]}}